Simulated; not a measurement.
{"formula": "SrYAgSe2S", "space_group": "Cmcm", "property": "dielectric response", "method": {"name": "r²SCAN perturbation theory, at 0 K", "program": "dft", "known_error": "In our tests against measurements, in r²SCAN, electronic permittivities over 5, in transition metals' compounds, were typically 16% too high (12 crystals), and static ones under 20 in those compounds were 13% off (10, mostly measured at room temperature)."}, "notes": ["The indices and the reflectance, at normal incidence, hold well below the gap and above the vibrations, and the polarisability is by Clausius and Mossotti's relation. A single permittivity is a mean over directions, and the single index and the reflectance follow from the mean electronic permittivity. The principal indices are listed lowest first, and the birefringence is their spread.", "Tensors have x along a and y in the plane of a and b, and a Born tensor is that of the atom at its site's listed position, with a row for each direction of the field.", "The listed frequencies are harmonic, at Γ and transverse, with each degenerate set given once. Stability away from Γ wasn't calculated.", "The remaining notes are on the crystal's structure and ground state.", "r²SCAN puts Cu's and Ag's filled d levels too high, so such a compound's gap is typically 0.6 to 1.1 eV too narrow, and can close."], "caution": "Some of these results are doubtful; see the notes after them.", "values": {"static_permittivity": 16.5, "electronic_permittivity": 6.4, "ionic_permittivity": 10.1, "refractive_index": 2.53, "principal_refractive_indices": [2.466, 2.539, 2.583], "birefringence": 0.117, "reflectance_below_the_gap": 0.188, "electronic_polarisability_Å3_per_formula_unit": 22.7, "static_permittivity_tensor": [[16.6, 0, 0], [0, 13.3, 0], [0, 0, 19.7]], "electronic_permittivity_tensor": [[6.67, 0, 0], [0, 6.08, 0], [0, 0, 6.45]], "born_charges_e": [{"site": "Ag", "mean": 0.56, "tensor": [[0.55, 0, 0], [0, 0.6, 0], [0, 0, 0.52]]}, {"site": "Sr", "mean": 2.84, "tensor": [[2.54, 0, 0], [0, 3.29, 0], [0, 0, 2.7]]}, {"site": "Y", "mean": 3.72, "tensor": [[4.45, 0, 0], [0, 2.6, -0.23], [0, -0.09, 4.1]]}, {"site": "Se", "mean": -2.33, "tensor": [[-2.64, 0, 0], [0, -2.21, 0.19], [0, 0.3, -2.16]]}, {"site": "S", "mean": -2.45, "tensor": [[-2.27, 0, 0], [0, -2.06, 0], [0, 0, -3.01]]}], "infrared_active_frequencies_cm-1": [55, 66, 83, 84, 91, 102, 111, 137, 139, 148, 179, 191, 193, 203, 240, 252], "permittivity_that_each_adds": [0.03, 0.22, 1.77, 0.01, 0.26, 0.29, 1.78, 2.5, 0.04, 1.81, 0.12, 0.21, 0.06, 0.41, 0.32, 0.32], "other_optical_frequencies_cm-1": [56, 60, 61, 75, 82, 83, 105, 115, 121, 131, 133, 147, 181, 186, 239, 242, 251], "highest_polar_longitudinal_frequency_cm-1": 279}, "structure": {"cell": {"a": 4.161, "b": 13.646, "c": 10.41}, "sites": [["Ag", "4c", 0, 0.4753, 0.25], ["Sr", "4c", 0, 0.7426, 0.25], ["Y", "4a", 0, 0, 0], ["Se", "8f", 0, 0.3572, 0.0538], ["S", "4c", 0, 0.0826, 0.25]], "relaxed_in": "r²SCAN", "starting_structure": "a calculated one from the Open Quantum Materials Database"}, "ground_state": {"method": "r²SCAN", "program": "dft", "energy_above_hull_meV_per_atom": 19, "magnetic_order": "none"}, "notes_on_the_results": {"notes": ["The k-mesh may be coarse for the vibrations. It wasn't refined further, since a small error in their forces would change the static permittivity by under 4%.", "Of the 10.1 that the ions add to the mean permittivity, 2.50 comes from the vibration at 137 cm⁻¹ (kinetic energy 62% Y and 33% Se), 1.81 from that at 148 cm⁻¹ (39% Se, 38% Y and 15% Ag) and 1.78 from that at 111 cm⁻¹ (67% Sr and 26% Se). The lowest vibration that adds 0.1 or more is at 66 cm⁻¹ (63% Ag and 29% Se), and adds 0.22. The polar vibrations' mean frequency, weighted by what each adds and taken over inverse squares, is 115 cm⁻¹.", "The lowest optical vibration's kinetic energy is 34% Se, 30% Sr, 23% Y and 13% Ag, and the highest one's 91% S.", "The structure's symmetry forbids piezoelectricity."]}, "run_times": {"this_property": ["r²SCAN DFPT Γ-point phonons, permittivity and Born charges with their ground state (12 atoms, 81 k-points, further k-points of its own for the field's response): 84 s on 16 vCPUs (AMD EPYC)."]}}